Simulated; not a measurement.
{"formula": "LaMnNi2", "space_group": "R-3m", "property": "optical response and colour of a metal", "method": {"name": "r²SCAN", "program": "dft", "known_error": "In our tests on 21 metals, its reflectance near 633 nm missed the measured one by 4 percentage points in the median, but by 19 to 28 in copper, TiN and AuAl₂, and in an earlier test by 38 in VN."}, "notes": ["The spectrum is that of independent particles, without local fields or spin–orbit coupling. The free electrons' damping isn't calculated, but taken as 0.1 eV. The transitions between bands are smeared by 0.1 eV, and their lifetimes, which would smooth peaks and dips, are left out.", "A reflectance is a flat surface's at normal incidence, and the colour is that of its mirror reflection in daylight. They and ε are means over polarisations. The film is free-standing and has that mean ε, and the sunlight is AM1.5G. The sphere is far smaller than the wavelength, and a value for a range is a mean over photon energy.", "The lowest plasmon is taken as the first energy at which ε₁ rises through zero with an ε₂ under 2, or under 5 if that zero is sharp. The strongest peak of energy loss can lie far higher. Over 8 eV ε₁ often grazes zero, so the plasmon can be many eV wide, and another zero could have counted. Its energy hasn't been tested against measurement.", "The remaining notes are on the crystal's structure and ground state.", "r²SCAN can give a metal moments that are too large, or that the real one lacks, and can choose the wrong order."], "caution": "Some of these results are doubtful; see the notes after them.", "values": {"unscreened_plasma_energy_of_free_electrons_eV": 3.09, "polarisation_of_plasmon_and_onset": "across c", "lowest_plasmon_eV": 8.85, "interband_onset_eV": null, "reflectance_percent": {"450 nm": 54, "550 nm": 56, "633 nm": 57, "650 nm": 58}, "permittivity_at_633_nm": {"ε1": -2.1, "ε2": 21}, "interband_ε2": {"0.5 eV": 67, "0.75 eV": 42, "1 eV": 33, "1.25 eV": 28, "1.5 eV": 26, "2 eV": 20, "3 eV": 12, "5 eV": 6.4}, "plasmonic_quality_−ε1/ε2_at_633_nm": 0.1, "colour_CIELAB": {"L*": 80, "a*": -1, "b*": 2, "C*": 2}, "sunlight_absorbed_by_an_opaque_piece_percent": 41, "daylight_through_a_10_nm_film_percent": 23, "width_of_hyperbolic_range_eV": null, "absorption_of_a_small_sphere_in_water_um2_per_um3": {"400 to 700 nm": 16, "700 to 1350 nm": 4.7}, "mean_interband_ε2_from_800_to_2500_nm": 37}, "structure": {"cell": {"a": 4.192, "c": 14.534}, "sites": [["La", "3a", 0, 0, 0], ["Mn", "3b", 0, 0, 0.5], ["Ni", "6c", 0, 0, 0.1957]], "relaxed_in": "r²SCAN", "starting_structure": "a calculated one from the Alexandria database"}, "ground_state": {"method": "r²SCAN", "program": "dft", "energy_above_hull_meV_per_atom": 28, "magnetic_order": "antiferromagnetic"}, "notes_on_the_results": {"notes": ["The free electrons' plasma energy is 3.09 eV (3.4 across c and 2.4 along c). The plasmon is given for light polarised across c, where the crystal conducts best. With the transitions between bands, the lowest plasmon lies at 8.85 eV, where that polarisation's ε₁ rises through zero and ε₂, with the free electrons' part, is 1.8.", "For light polarised across c, the ε₂ of the transitions between bands is already over 1 at 0.3 eV, the lowest energy that is looked at, so no onset is given. A clear window, in which it stays under 1 just above the plasmon, is looked for only where the plasmon lies under 5 eV.", "At 633 nm, by axis, ε is −5.7 + 21i across c and 5.0 + 21i along c. Depending on the polarisation, it reflects 60% across c and 51% along c, a contrast of 9 points.", "The absorption of a small sphere of it in water has no strong, clear peak between 0.5 and 5 eV, but rises to 89 μm² per μm³ by 5 eV. The sphere's plasmon needs ε₁ near −3.5 and a small ε₂.", "From 0.42 eV to 2.47 eV, ε₁ is negative for one polarisation and positive for another, and that is the widest of several such stretches. But to count as hyperbolic it has to be larger in size than ε₂ in both, and no such range is 0.05 eV wide. Within that stretch it comes nearest at 1.05 eV, where ε is −7.2 + 37i across c and 11 + 24i along c.", "These are the figures of the magnetic order that is given, and can change much with that order. The plasma energy and colour can be far off if the moments are false. Its magnetic order, with its orbitals, has less symmetry than the structure, and so adds to any difference between polarisations. Domains, or warmth, would average that part out. r²SCAN misplaces the f levels of La, so the transitions from or to them are unreliable.", "The order of its spins splits polarisations that the structure makes alike, so its contrast between polarisations and any hyperbolic range may owe something to that order, and aren't given as values.", "The remaining notes are on the crystal's structure and ground state.", "In its magnetic order, a distortion strains the crystal by up to 0.8% and shifts atoms by up to 0.02 Å, which is averaged out in the structure that is given."]}, "run_times": {"this_property": ["r²SCAN single point with independent-particle optics (8 atoms, 576 k-points, 288-point k-mesh for the optics, 161 bands, k·p interpolation between the k-points, spin-polarised): 2.3 min on 16 vCPUs (AMD EPYC)."]}}